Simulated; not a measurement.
{"formula": "SrCuAl2", "space_group": "Cmcm", "property": "relaxed structure and formation energy", "method": {"name": "r²SCAN", "program": "dft", "known_error": "On alloys and other crystals with few anions or none in our tests, it missed measured formation enthalpies by 0.05 eV per atom and volumes by 1.5% on average. Its competing phases and elements may have used any of our builds. Put on one zero, their energies agreed within 0.13 meV per atom in nine of ten, but about one magnetic run in fifty ended in another state."}, "notes": ["A learned potential took the relaxation's first steps, and DFT finished it. No distortion of lower symmetry was looked for, except any that an order of spins or orbitals brings, so the crystal may be unstable against one.", "The hull is built from a list of measured and predicted phases of these elements, in the same method. Most of those were relaxed by a learned potential and then loosely by DFT, which in a few left the potential's cell as it was.", "In our tests the cohesive energies of 22 transition metals missed by 0.4 eV per atom on average, and a compound carries its elements' errors in proportion.", "The states at the Fermi level are averaged over about 0.1 eV.", "The formation energy is relative to fcc Sr (ferromagnetic in r²SCAN, unlike the real metal; the moments lower that metal by about 8 meV per Sr atom), fcc Cu and fcc Al.", "Our list of phases has no other structure of this formula, so none was compared."], "structure": {"cell": {"a": 4.118, "b": 11.641, "c": 7.238}, "sites": [["Sr", "4c", 0, 0.0447, 0.25], ["Cu", "4c", 0, 0.7694, 0.25], ["Al", "8f", 0, 0.3187, 0.0641]], "relaxed_in": "r²SCAN", "before_relaxation": {"source": "a guess, made by putting other elements into another crystal's structure, and relaxing or resizing it with learned potentials", "space_group": "Cmcm", "cell": {"a": 4.133, "b": 11.557, "c": 7.199}, "sites": [["Sr", "4c", 0, 0.0433, 0.25], ["Cu", "4c", 0, 0.77, 0.25], ["Al", "8f", 0, 0.3203, 0.0628]]}}, "values": {"formation_energy_eV_per_atom": -0.328, "energy_above_hull_meV_per_atom": 0, "cohesive_energy_eV_per_atom": 3.55, "band_gap_eV": 0.0, "states_at_fermi_level_per_eV_per_atom": 0.4, "unenhanced_sommerfeld_coefficient_mJ_per_K2_per_mol_of_atoms": 0.95, "density_g_per_cm3": 3.93, "volume_Å3_per_atom": 21.69, "magnetic_order": "none", "dimensions_of_bonding": 3, "is_polar": false, "nearest_neighbours_Å": {"Cu–Al": 2.49, "Sr–Cu": 3.2}, "neighbours": {"Sr": "3 Cu (1 at 3.20 and 2 at 3.33 Å), 10 Al (6 at 3.46 and 4 at 3.60 Å) and 4 Sr (2 at 3.77 and 2 at 4.12 Å)", "Cu": "6 Al (2 at 2.49 and 4 at 2.53 Å) and 3 Sr (1 at 3.20 and 2 at 3.33 Å)", "Al": "3 Cu (1 at 2.49 and 2 at 2.53 Å), 3 Al (1 at 2.69 and 2 at 2.77 Å) and 5 Sr (3 at 3.46 and 2 at 3.60 Å)"}, "lowest_mixture_of_other_formulas": [{"formula": "SrCu2Al3", "space_group": "Cmcm", "share_of_atoms": 0.75, "formation_energy_eV_per_atom": -0.341, "structure_is_from": "OQMD"}, {"formula": "Sr8Al7", "space_group": "P2_13", "share_of_atoms": 0.156, "formation_energy_eV_per_atom": -0.244, "structure_is_from": "the Materials Project"}, {"formula": "Sr4Al5", "space_group": "P6_3/mmc", "share_of_atoms": 0.094, "formation_energy_eV_per_atom": -0.282, "structure_is_by_analogy": true}], "energy_above_that_mixture_meV_per_atom": -7}, "notes_on_the_results": {"notes": ["The relaxed crystal is itself among the listed phases, one built by analogy with a form of MgCuAl₂.", "No moments survive from a start with parallel spins."]}, "run_times": {"relaxation_and_ground_state": ["The learned potential PET-MAD, first guess at the structure, which DFT may not use (8 atoms): 11 s on 4 vCPUs (AMD EPYC).", "r²SCAN single point, 4 runs (8 atoms): from 8 s (225 k-points, light settings) to 17 s (540 k-points) on 4 vCPUs (AMD EPYC), summing to 48 s.", "r²SCAN relaxation (8 atoms, 240 k-points, 5 steps): 9 s on 16 vCPUs (AMD EPYC).", "r²SCAN single point with band energies (8 atoms, 300 k-points, bands at 244 k-points): 8 s on 16 vCPUs (AMD EPYC).", "Together these used 8.5 vCPU-minutes."]}}